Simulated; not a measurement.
{"formula": "ZrPt8Al2", "space_group": "Immm", "property": "Bader charges", "method": {"name": "r²SCAN, with Bader's analysis of the density", "program": "our DFT code", "known_error": "In our tests on over 100 crystals, our DFT code's and VASP's mean charges of an element differed by 0.01 e in the median, and by about 0.3 e at most, in perchlorates, where our DFT code's match a calculation with all the electrons."}, "notes": ["Sites are numbered by element in the order of the structure's list, and are given only where an element's atoms differ by 0.05 e or more.", "A Bader charge is not an oxidation state: in a salt it's usually smaller, and in an alloy it also counts how the atoms share the space.", "Our own script averages the atoms' charges, and gives any maximum of the density on a bond between two like atoms of a non-metal or metalloid to those atoms.", "Electrons between the atoms, as in an electride, count as an atom's unless the density has a maximum there.", "The values leave out spin–orbit coupling."], "structure": {"cell": {"a": 4, "b": 7.055, "c": 12.29}, "sites": [["Zr", "2a", 0, 0, 0], ["Pt", "4h", 0, 0.2016, 0.5], ["Pt", "4j", 0.5, 0, 0.1501], ["Pt", "8l", 0, 0.2802, 0.1652], ["Al", "4i", 0, 0, 0.3179]], "relaxed_in": "r²SCAN", "starting_structure": "a calculated one from the Alexandria database"}, "values": {"mean_charges_e": {"Zr": 1.94, "Pt": -0.79, "Al": 2.2}, "charges_of_unlike_sites_e": {"Pt1": -0.69, "Pt2": -0.53, "Pt3": -0.98}, "mean_basin_volumes_Å3": {"Zr": 11.2, "Pt": 19.1, "Al": 4.8}}, "ground_state": {"method": "r²SCAN", "program": "our DFT code", "energy_above_hull_meV_per_atom": 84, "magnetic_order": "none"}, "run_times": {"this_property": ["Our DFT code, r²SCAN single point with Bader charges (11 atoms, 480 k-points): 47 s on 4 vCPUs (Intel Xeon)."]}}